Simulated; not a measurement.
{"step": "Ru(tmm)(CO)3* → Ru(tmm)(CO)2* + CO*", "abbreviations": {"tmm": "trimethylenemethane, C4H6"}, "face": "Ru(0001)", "about": "Part of a network of reactions for the thermal atomic layer deposition of Ru on itself. The slab was cut from the crystal at rev-vdW-DF2's lattice (a = 2.711, c = 4.276 Å), and is 6.4 Å thick, with its lowest 50% of atoms held. In rev-vdW-DF2's tests of this slab with Cl, CO and an adatom, a finer k-mesh than the energies' moved an energy of adsorption by up to 0.01 eV (0.5%), a wider cell (where the site was the same) by 0.01 eV (0.6%), and more held layers by 0.07 eV (3.3%), where the percentages are of those energies' mean size.", "method": "Plane-wave PAW DFT in our DFT code. rev-vdW-DF2 made the structures and vibrations, from starts that learned potentials proposed, and r²SCAN+rVV10, optB88-vdW and RPBE are single points on those structures. optB88-vdW is close kin to rev-vdW-DF2, so their agreement shows little, and RPBE has no dispersion, so it binds large fragments too weakly. A star marks what is adsorbed. Each fragment is alone in its cell on a clean face, where a film that grows is crowded and rough. Energies are electronic, with no zero-point energy unless they say so. The slab is Ru100, with its lowest 50 atoms held, in a cell of 1.59 nm² by 25 Å, with a dipole correction. Its k-mesh is 2×2 shifted for structures and 3×3 shifted for energies, which are extrapolated from a Gaussian smearing of 0.2 eV. Each energy had a search for lower electronic states. rev-vdW-DF2's also tested for a magnet, and the other methods have spin only where it found one. Wavenumbers are with the slab held still, so by the reduced mass the stretch of a bond to one of its atoms is too low, by up to about half where that atom is much the lighter. Reactants and products are each at their lowest found, and apart, from runs that aren't among those timed here. For a metal complex that any cycle doses, a whole silane, H2, O2, O3 and N2O, that is only among the forms in which it lands from the gas. Free molecules and solids were relaxed in rev-vdW-DF2 too, in cells and meshes of their own, and each method has one cutoff for them and the slab. Atoms count as bonded within 1.22 times the sum of their covalent radii plus 0.1 Å, and hollows of different stacking aren't told apart.", "search": "The learned potential PET-MAD began 18 scans and 40 guesses with the bonds half made, and refined the lowest, which it also tried at 24 other places. Another learned potential climbed from 32 copies of the lowest tops. DFT tried 3 of the lowest paths, and a lower one may exist. Moves between sites and conformers are taken to be faster than the step. One calculator jumped between all these structures, which is the likely cause of any warning on its trajectory's energy.", "known_errors": ["Against 15 barriers of small molecules on Ru, Rh, Ir and NiAl, derived from measurements (three are those of functionals that match molecular beams, one of them RPBE), the mean absolute error was 0.41 eV (46% of the mean size) in rev-vdW-DF2, 0.50 (55%) in r²SCAN+rVV10, 0.35 (39%) in optB88-vdW and 0.16 (18%) in RPBE. On average rev-vdW-DF2 put the 7 from the gas 0.56 eV (77%) too low, the 5 splittings on the surface 0.29 eV (31%) too low and the 3 recombinations 0.28 eV (22%) too high. In rev-vdW-DF2, 29 differences between them of over 0.2 eV (0.87 on average) were 58% off, and 86% had the right sign. So rev-vdW-DF2 missed our pass mark (0.2 eV and 25%, with differences under 50% off and 85% right in sign). RPBE met it. Trends between faces are barely tested. No measured case had a halogen, a precursor or a large ligand, or was on Mo or a silicide.", "In all 26 whole reactions that were checked against tabulated enthalpies (of metal halides, carbonyls and RuO₄), all four methods put the way from the gaseous precursor to the film too far uphill, by a mean 1.6 to 1.9 eV a molecule (47% to 57% of the mean size). Their spread doesn't show this error, and how it's shared among the steps is unknown.", "A random 162 steps were searched again on PET-MAD alone, about three times as hard and from another seed. In rev-vdW-DF2 its top was over 0.1 eV lower (about 14% of a typical barrier) in 24, and that much higher in 11. Only 10 of the lower ones were converged saddles that lead to the products, and those were at most 0.5 eV lower.", "As a test of the program alone, VASP made r²SCAN+rVV10 single points on the same structures for 1099 steps of smaller fragments without spin. Its barriers differed from our DFT code's by a mean 0.004 eV (0.6% of their mean size), and by at most 0.03."], "outcome": "The top is a saddle that was converged on DFT's forces, with a negative curvature along its mode. DFT relaxations from its two sides gave the structures before and after it. Those could stop at 0.05 eV/Å, so either may be a shelf and no true minimum. The saddle's mode hardly changes the reacting Ru–C distance, so it's mainly another motion, such as a turn, a slide or an approach to the slab.", "top_above_the_reactants_eV": {"rev-vdW-DF2": 0.26, "r²SCAN+rVV10": 0.28, "optB88-vdW": 0.24, "RPBE": 0.3, "range": "0.06 eV, 22% of their mean size (0.04 eV without RPBE)"}, "top_above_the_free_molecule_eV": {"rev-vdW-DF2": -3.14, "r²SCAN+rVV10": -3.71, "optB88-vdW": -2.98, "RPBE": -0.78, "range": "2.93 eV, 110% of their mean size (0.73 eV without RPBE)", "signs": "agree"}, "reaction_energy_eV": {"rev-vdW-DF2": -0.79, "r²SCAN+rVV10": -0.8, "optB88-vdW": -0.86, "RPBE": -0.97, "range": "0.18 eV, 21% of their mean size (0.07 eV without RPBE)", "signs": "agree"}, "rates": {"about": "By transition-state theory, at kT/h over the highest in free energy of the top and the two sides, with no tunnelling, diffusion or count of equivalent paths. Where two fragments meet, a constant is per site, and is to be multiplied by both coverages. The adsorbate's atoms vibrate harmonically on a rigid slab, with imaginary modes and those under 50 cm⁻¹ raised to that, which understates the entropy of what is loosely bound.", "°C": [200, 300, 400], "forward": {"rev-vdW-DF2_zero_point_change_to_the_top_eV": 0.03, "rev-vdW-DF2_prefactor_over_the_top_at_300_°C_per_s": "1.5e+12", "log10_rate_constant_per_s": {"rev-vdW-DF2": [9.1, 9.7, 10.1], "r²SCAN+rVV10": [8.8, 9.4, 9.9], "optB88-vdW": [9.4, 9.9, 10.2], "RPBE": [8.7, 9.3, 9.8], "range": [0.7, 0.6, 0.4], "range_without_RPBE": [0.6, 0.5, 0.3]}}, "backward": {"rev-vdW-DF2_zero_point_change_to_the_top_eV": 0.03, "rev-vdW-DF2_prefactor_over_the_top_at_300_°C_per_s": "5.9e+11", "log10_rate_constant_per_s": {"rev-vdW-DF2": [0.3, 2.3, 3.7], "r²SCAN+rVV10": [-0.1, 2.0, 3.4], "optB88-vdW": [-0.3, 1.8, 3.3], "RPBE": [-2.0, 0.4, 2.0], "range": [2.3, 1.9, 1.7], "range_without_RPBE": [0.6, 0.5, 0.4]}}, "from_the_gas": {"about": "Of an ideal gas that is trapped at every collision, and then either leaves or takes this step, on 15 sites a nm².", "collisions_per_site_and_s_at_10_Pa": [5200.0, 4700.0, 4400.0], "log10_chance_per_collision": {"rev-vdW-DF2": [0.0, 0.0, 0.0], "r²SCAN+rVV10": [0.0, 0.0, 0.0], "optB88-vdW": [0.0, 0.0, 0.0], "RPBE": [0.0, -0.1, -0.4], "range": [0.0, 0.1, 0.4], "range_without_RPBE": [0.0, 0.0, 0.0]}}}, "in_rev-vdW-DF2": {"apart": {"Ru(tmm)(CO)3*": "Ru to 3 Ru; C to 3 Ru; H to 1 Ru; C to 1 Ru (×2)", "Ru(tmm)(CO)2*": "Ru to 3 Ru; C to 2 Ru; H to 1 Ru; C to 1 Ru (×2)", "CO*": "C to 1 Ru"}, "along_the_path": {"before": {"eV_against_the_top_on_the_structures_mesh": -0.12, "parting_Ru1–C14_Å": 2.27, "bonded": "Ru to 3 Ru; C to 2 Ru; H to 1 Ru; C to 1 Ru; C to 3 Ru; O to 1 Ru"}, "top": {"eV_against_the_top_on_the_structures_mesh": 0.0, "parting_Ru1–C14_Å": 2.22, "bonded": "Ru to 2 Ru; C to 1 Ru (×2); O to 1 Ru (×2); C to 3 Ru"}, "after": {"eV_against_the_top_on_the_structures_mesh": -0.36, "parting_Ru1–C14_Å": 3.29, "bonded": "Ru to 3 Ru; C to 3 Ru (×2); H to 1 Ru (×2); C to 2 Ru; O to 1 Ru"}}, "at_the_top": {"bonds_to_the_slab_Å": {"Ru1–Ru(s)": [2.61, 2.77], "C6–Ru(s)": [2.21], "C12–Ru(s)": [1.99], "O13–Ru(s)": [2.39], "C14–Ru(s)": [2.08, 2.1, 2.26], "O15–Ru(s)": [2.18]}, "own_bonds_Å": {"Ru1–C2": 2.24, "Ru1–C5": 2.19, "C2–C5": 1.43, "C5–C6": 1.48, "Ru1–C9": 2.21, "C5–C9": 1.43, "Ru1–C12": 2.04, "C12–O13": 1.21, "Ru1–C14": 2.22, "C14–O15": 1.26, "Ru1–C16": 1.88, "C16–O17": 1.15}, "bader_charge_e": -0.94, "bader_charges_e": {"Ru1": 0.66, "C2": -0.13, "C5": -0.05, "C6": -0.2, "C9": -0.12, "C12": 0.62, "O13": -1.11, "C14": 0.33, "O15": -1.05, "C16": 0.97, "O17": -1.1}, "work_function_eV": {"clean": 5.29, "with_it": 4.92}, "d_band_centre_of_the_bonded_atoms_when_clean_eV": -1.46, "largest_move_of_a_slab_atom_Å": 0.19, "wavenumbers_cm-1": "83i 39 59 69 86 99 137 144 168 170 226 298 301 332 345 356 370 379 383 399 421 429 463 476 489 546 606 631 768 808 835 910 945 958 983 1032 1055 1309 1333 1344 1379 1443 1455 1587 1996 2807 2948 3031 3032 3117 3120", "structure_Å": "Ru1 0.00 0.00 2.29; C2 -1.67 0.88 3.50; H3 -1.64 0.42 4.49; H4 -2.65 0.90 3.02; C5 -0.71 1.89 3.16; C6 -0.97 2.96 2.18; H7 -2.06 3.20 2.19; H8 -0.41 3.87 2.44; C9 0.61 1.62 3.67; H10 1.43 2.25 3.33; H11 0.72 1.21 4.67; C12 1.99 -0.02 1.82; O13 3.11 -0.01 2.28; C14 -1.47 -1.44 1.46; O15 -2.40 -2.01 2.10; C16 0.26 -1.28 3.65; O17 0.42 -2.08 4.47; Ru(s) 1.22 0.00 -0.02; Ru(s) -1.57 0.06 0.02; Ru(s) -0.24 2.36 0.19; Ru(s) 3.91 0.02 0.03; Ru(s) -2.95 -2.36 0.03; Ru(s) -0.15 -2.35 0.11"}}, "notes": ["Whatever has over nine atoms other than H is in a wider cell than the rest. Each energy is taken against its own cell's clean slab."], "run_times": ["a search for a fragment's poses with the learned potential PET-MAD (117 atoms): 906 s on 16 vCPUs (AMD EPYC).", "a search for a step's saddles with the learned potential PET-MAD, 2 runs (117 atoms): 899 to 951 s each on 16 vCPUs (AMD EPYC).", "rev-vdW-DF2 search for a saddle and its ends in our DFT code, with the learned potential PET-MAD choosing the steps (117 atoms): 2,130 s on 16 vCPUs (AMD EPYC).", "rev-vdW-DF2 relaxation of a slab in our DFT code (100 atoms): 82 s on 16 vCPUs (AMD EPYC).", "rev-vdW-DF2 single point on a slab in our DFT code, with a search for lower electronic states, 2 runs (100 atoms): 47 to 779 s each on 16 vCPUs (AMD EPYC).", "r²SCAN+rVV10 single point on a slab in our DFT code, with a search for lower electronic states, 2 runs (100 to 117 atoms): 266 to 320 s each on 16 vCPUs (AMD EPYC).", "optB88-vdW single point on a slab in our DFT code, with a search for lower electronic states, 2 runs (100 to 117 atoms): 78 to 109 s each on 16 vCPUs (AMD EPYC).", "RPBE single point on a slab in our DFT code, with a search for lower electronic states, 2 runs (100 to 117 atoms): 54 to 86 s each on 16 vCPUs (AMD EPYC).", "searches for saddles and their ends with a learned potential, and not DFT (117 atoms): 28 s on one shared H100.", "a run of our DFT code that needed more memory (117 atoms): 744 s on 16 vCPUs (AMD EPYC).", "rev-vdW-DF2 single point on a slab in our DFT code, with a search for lower electronic states (117 atoms): 338 s on 32 vCPUs (AMD EPYC).", "rev-vdW-DF2 force constants of an adsorbate by finite differences in our DFT code, 3 runs (117 atoms): 946 to 1,157 s each on 16 vCPUs (AMD EPYC)."]}